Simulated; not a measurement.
{"formula": "Ti2RhAl3", "space_group": "P6_3/mmc", "property": "relaxed structure and formation energy", "method": {"name": "r²SCAN", "program": "dft", "known_error": "On alloys and other crystals with few anions or none in our tests, it missed measured formation enthalpies by 0.05 eV per atom and volumes by 1.5% on average. Its competing phases and elements may have used any of our builds. Put on one zero, their energies agreed within 0.13 meV per atom in nine of ten, but about one magnetic run in fifty ended in another state."}, "notes": ["A learned potential took the relaxation's first steps, and DFT finished it. No distortion of lower symmetry was looked for, except any that an order of spins or orbitals brings, so the crystal may be unstable against one.", "The hull is built from a list of measured and predicted phases of these elements, in the same method. Most of those were relaxed by a learned potential and then loosely by DFT, which in a few left the potential's cell as it was.", "In our tests the cohesive energies of 22 transition metals missed by 0.4 eV per atom on average, and a compound carries its elements' errors in proportion.", "The states at the Fermi level are averaged over about 0.1 eV.", "The formation energy is relative to ω-Ti (lower in r²SCAN than its usual form), fcc Rh and fcc Al.", "Our list of phases has no other structure of this formula, so none was compared.", "r²SCAN can give a metal moments that are too large, or that the real one lacks, and can choose the wrong order."], "values": {"formation_energy_eV_per_atom": -0.681, "energy_above_hull_meV_per_atom": 39, "cohesive_energy_eV_per_atom": 4.95, "band_gap_eV": 0.0, "states_at_fermi_level_per_eV_per_atom": 0.44, "unenhanced_sommerfeld_coefficient_mJ_per_K2_per_mol_of_atoms": 1.04, "density_g_per_cm3": 4.99, "volume_Å3_per_atom": 15.49, "magnetic_order": "ferromagnetic", "kind_of_order_is_decided_in_this_method": true, "net_moment_μB_per_formula_unit": 2.54, "dimensions_of_bonding": 3, "is_polar": false, "nearest_neighbours_Å": {"Rh–Al": 2.51, "Ti–Al": 2.93}, "neighbours": {"Ti": "9 Al (3 at 2.93 and 6 at 2.98 Å), 4 Ti (1 at 2.96 and 3 at 3.17 Å) and 3 Rh at 3.03 Å", "Rh": "6 Al at 2.51 Å and 6 Ti at 3.03 Å [icosahedron]", "Al": "2 Rh at 2.51 Å, 4 Al (2 at 2.55 and 2 at 2.62 Å) and 6 Ti (2 at 2.93 and 4 at 2.98 Å) [icosahedron]"}, "lowest_mixture_of_other_formulas": [{"formula": "Ti8Rh7Al15", "space_group": "Imm2", "share_of_atoms": 0.714, "formation_energy_eV_per_atom": -0.83, "structure_is_from": "the Materials Project"}, {"formula": "TiAl", "space_group": "P4/mmm", "share_of_atoms": 0.286, "formation_energy_eV_per_atom": -0.444, "structure_is_from": "the Materials Project"}], "energy_above_that_mixture_meV_per_atom": 39}, "structure": {"cell": {"a": 5.172, "c": 8.024}, "sites": [["Ti", "4f", "1/3", "2/3", 0.0657], ["Rh", "2a", 0, 0, 0], ["Al", "6h", 0.8312, 0.6624, 0.25]], "relaxed_in": "r²SCAN", "before_relaxation": {"source": "a calculated one from the Alexandria database", "space_group": "P6_3/mmc", "cell": {"a": 5.183, "c": 8.076}, "sites": [["Ti", "4f", "1/3", "2/3", 0.0648], ["Rh", "2a", 0, 0, 0], ["Al", "6h", 0.8307, 0.6614, 0.25]]}}, "run_times": {"relaxation_and_ground_state": ["The learned potential PET-MAD, first guess at the structure, which DFT may not use (12 atoms): 10 s on 4 vCPUs (Intel Xeon).", "r²SCAN single point, 4 runs (12 atoms): from 6 s (320 k-points, light settings) to 31 s (320 k-points, spin-polarised, light settings) on 4 vCPUs (AMD EPYC), summing to 56 s.", "r²SCAN single point, 8 runs (spin-polarised): from 7 s (12 atoms, 320 k-points, light settings) to 30 s (48 atoms, 80 k-points, light settings) on 16 vCPUs, summing to 2.3 min.", "r²SCAN relaxation, 3 runs (spin-polarised, 5 steps): from 21 s to 31 s (both of those: 24 atoms, 108 k-points) on 16 vCPUs, summing to 75 s.", "r²SCAN single point (12 atoms, 320 k-points, spin-polarised, light settings): 63 s on 4 vCPUs (AMD EPYC).", "r²SCAN single point with band energies (12 atoms, 600 k-points, bands at 125 k-points, spin-polarised): 13 s on 16 vCPUs (AMD EPYC).", "Together these used 68 vCPU-minutes."]}}